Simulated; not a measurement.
{"what": "The passage of one Cu atom through monolayer 1H-MoS₂ with two S vacancies, one in each face and as close as they can be, at 6% biaxial tension.", "series": ["Metals through monolayer 1H-MoS₂ with two S vacancies, one in each face and as close as they can be, at 6% biaxial tension (the metal changes)", "Cu through monolayer 1H-MoS₂ with two S vacancies, one in each face and as close as they can be, under biaxial tension (the strain changes)"], "method": "Plane-wave PAW DFT in our DFT code, with a smooth cutoff about 450 eV, Gaussian smearing of 0.01 eV, a dipole correction and a search for lower electronic states at each minimum and top. Structures, and every value that names no other method, are from r²SCAN+rVV10 on Γ alone, at its own lattice constant. The values of HSE06+rVV10, rev-vdW-DF2, RPBE are single points at those structures, and not their own minima or saddles. HSE06's rVV10 has our DFT code's own fitted damping. RPBE has no dispersion. Each value under energies includes the change that r²SCAN+rVV10 gave on a Γ-centred 3×3 k-mesh. The periodic cell is neutral, with one guest, and the sheet free-standing, with no substrate, metal film or field. Energies are static, with no zero-point or thermal terms, and with collinear spin and no spin–orbit coupling.", "search": "The learned potential PET-MAD-S 1.6 proposed the structures: it dropped the atom on up to ten spots of each face (or of one, where they're alike) and put it at 16 random places in the sheet, all within 2.5 Å of the defect's middle, and relaxed 10 ways through, of which 1 had its minima relaxed in DFT. The minima and tops given here were then relaxed in r²SCAN+rVV10, with every atom free and the cell fixed, the tops by a climbing elastic band. The atom was also dropped into the widest channel in r²SCAN+rVV10 itself. The path is the lowest over all those hops, which may be joined through copies by symmetry. Hops that looked far lower than the highest weren't climbed. No path was tried on which the atom stays behind in place of one of the sheet's, so a lower route may exist.", "lab_check": "The barriers are unchecked, as we found no measured one for a metal's passage through a known opening. Against related measurements, mostly on supported sheets or bulk crystals, r²SCAN+rVV10 missed two of our marks. Taking a top under the free atom's energy plus 0.3 eV as passable, it gave 4 of 5 reported outcomes (3 of them inferred with DFT's help), but not the only one that was blocked, Au at bilayer silica. For K on graphene it gave a binding 46% (0.46 eV) stronger, and a height just over 7% lower, than those on graphite, against marks of 25% and 7%. It met our marks on 6 bond lengths in graphene's holes (1.2% off on average; 4 are EXAFS fits of N-doped carbon powders) and on adatoms' sites and magnetism (5 of 6 right, but not Co's site).", "known_errors": "The search can miss a lower path or minimum. A second one, with other random starts and twice the effort, moved 5 of 58 random cases' barriers by over 0.1 eV: one down by 0.4 eV (53%), and four up by 8 to 14%. Another learned potential led DFT to a barrier over 0.1 eV lower in 2 of 27 (by 4 to 5%), and to such a deeper minimum in 1 of 28 (by 7% of its binding). Cells about twice as large moved 10 barriers by 0.05 eV on average (1.5% of their mean, but 45% of the smallest), and their binding energies by up to 7%, though the cases that depend most on the k-mesh weren't among them. In 4 cases VASP, on the same structures, differed by up to 0.02 eV in the barrier (at most 8%) and up to 0.13 eV in the binding energy (29% of that one).", "definitions": "A minimum counts if the guest has pulled none of the sheet's atoms from its place and lies within 3.3 Å of the defect's axis, or else only where no other was found. A landing is the lowest such one that an atom dropped from that side relaxed into, which can lie within the sheet, or at which the proposed paths stopped at over 2.1 Å from the middle on that side, if the way from there has the same top. A barrier is the path's top over that landing, so it leaves out the energy to get away again afterwards. The binding energy is the free atom's and the empty sheet's, less that of the deepest minimum that counts, which needn't lie on the path. A height is over the sheet's middle plane, as that lies about the atom. The solid metal is fcc Cu.", "empty_sheet": {"cell": "Mo27S52", "unstrained_lattice_constant_A": 3.172, "faces_are_alike": true, "widest_straight_channel_radius_to_the_nuclei_A": 1.88, "cell_moment_muB": {"r²SCAN+rVV10": 0.0, "HSE06+rVV10": 0.0, "rev-vdW-DF2": 0.0, "RPBE": 0.0}, "highest_filled_and_lowest_empty_level_from_the_upper_vacuum_eV": {"r²SCAN+rVV10": [-5.77, -5.45], "HSE06+rVV10": [-6.1, -5.48]}, "about": "This is the lowest form that was found from starts near the plain cut. One whose atoms have hopped to other sites could be lower.", "largest_move_as_the_opening_relaxed_A": 0.12}, "free_atom_moment_muB": {"r²SCAN+rVV10": 1.0, "HSE06+rVV10": 1.0, "rev-vdW-DF2": 1.0, "RPBE": 1.0}, "outcome": "A negative barrier means that those single points put the top's structure under the landing's, so that they show no barrier at that structure. In r²SCAN+rVV10 the opening holds the atom 1.4 eV more tightly than the perfect sheet does, so getting away costs more than passing.", "energies": {"barrier_from_above_eV": {"r²SCAN+rVV10": -0.03, "HSE06+rVV10": -0.04, "rev-vdW-DF2": 0.23, "RPBE": 0.42}, "binding_energy_eV": {"r²SCAN+rVV10": 3.93, "HSE06+rVV10": 3.93, "rev-vdW-DF2": 3.32, "RPBE": 2.67}, "top_over_the_free_atom_eV": {"r²SCAN+rVV10": -3.97, "HSE06+rVV10": -3.97, "rev-vdW-DF2": -3.09, "RPBE": -2.25}, "deepest_minimum_over_the_solid_metal_eV": {"r²SCAN+rVV10": 0.2}, "top_over_the_solid_metal_eV": {"r²SCAN+rVV10": 0.17}, "deepest_minimum_over_an_adatom_on_the_perfect_sheet_eV": {"r²SCAN+rVV10": -1.38, "HSE06+rVV10": -1.56, "rev-vdW-DF2": -1.35, "RPBE": -1.3}, "top_over_an_adatom_on_the_perfect_sheet_eV": {"r²SCAN+rVV10": -1.41, "HSE06+rVV10": -1.6, "rev-vdW-DF2": -1.12, "RPBE": -0.89}}, "agreement": {"barrier_from_above": "The 4 functionals span 0.46 eV, and differ in sign.", "binding_energy": "The 4 functionals span 1.26 eV (32% of r²SCAN+rVV10's value), and agree on the sign.", "top_over_the_free_atom": "The 4 functionals span 1.72 eV (43% of r²SCAN+rVV10's value), and agree on the sign."}, "landing_from_above": {"height_A": 1.58, "nearest_neighbours_A": {"Mo": [2.57, 2.57, 2.59]}, "guest_hirshfeld_moment_muB": 0.06, "guest_bader_charge_e": -0.09, "largest_move_of_a_sheet_atom_A": 0.22, "cell_moment_muB": {"r²SCAN+rVV10": 1.0, "HSE06+rVV10": 1.0, "rev-vdW-DF2": 1.0, "RPBE": 1.0}, "highest_filled_and_lowest_empty_level_from_the_upper_vacuum_eV": {"r²SCAN+rVV10": [-5.69, -5.31], "HSE06+rVV10": [-6.02, -5.29]}}, "top_of_the_path": {"height_A": 0.49, "nearest_neighbours_A": {"Mo": [2.37, 2.37, 2.41]}, "guest_hirshfeld_moment_muB": 0.04, "guest_bader_charge_e": -0.4, "largest_move_of_a_sheet_atom_A": 0.49, "cell_moment_muB": {"r²SCAN+rVV10": 1.0, "HSE06+rVV10": 1.0, "rev-vdW-DF2": 1.0, "RPBE": 1.0}, "highest_filled_and_lowest_empty_level_from_the_upper_vacuum_eV": {"r²SCAN+rVV10": [-5.82, -5.65], "HSE06+rVV10": [-6.14, -5.63]}, "energy_of_bending_the_sheet_alone_eV": 0.51}, "path": {"about": "From above to below, in r²SCAN+rVV10, without the finer mesh. Energies count from the landing from above, and the images' include the smearing's entropy.", "steps": [{"minimum_eV": 0.0, "height_A": 1.58, "nearest_neighbours_A": {"Mo": [2.57, 2.57, 2.59]}}, {"hop": "climbed", "top_eV": 0.02, "images_height_A": [1.58, 1.04, 0.49, -0.46, -0.94, -1.58], "images_eV": [0.0, 0.01, 0.02, 0.02, 0.01, 0.0], "images_cell_moment_muB": [1.0, 1.0, 1.0, 1.0, 1.0, 1.0]}, {"minimum_eV": 0.0, "height_A": -1.58, "nearest_neighbours_A": {"Mo": [2.57, 2.57, 2.59]}}], "crosses_this_far_from_the_axis_A": 0.0}, "structures": {"about": "Cartesian positions in Å, from r²SCAN+rVV10, of the guest and of 24 of the sheet's atoms about its way.", "cell": [[15.132, 8.737, 0.0], [-15.132, 8.737, 0.0], [0.0, 0.0, 17.0]], "empty": ["Mo 3.30 -1.90 0.00", "Mo 1.60 0.91 0.00", "S 3.27 0.02 1.50", "S 3.27 0.02 -1.50", "Mo 5.02 0.98 0.00", "Mo -1.61 0.93 0.00", "Mo -3.36 3.86 0.00", "S -1.65 2.82 1.50", "S -1.65 2.82 -1.50", "Mo 0.00 3.81 0.00", "S 1.65 2.81 1.50", "S 1.65 2.81 -1.50", "Mo 3.35 3.85 0.00", "Mo -1.66 -4.83 0.00", "Mo -3.30 -1.90 0.00", "S -1.61 -2.84 1.50", "S -1.61 -2.84 -1.50", "Mo 1.66 -4.83 0.00", "Mo 0.01 -1.84 0.00", "S 1.62 -2.84 1.50", "S 1.62 -2.84 -1.50", "Mo -5.02 0.98 0.00", "S -3.27 0.02 1.50", "S -3.27 0.02 -1.50"], "landing_from_above": ["Cu 0.06 -0.03 1.58", "Mo 3.36 -1.94 0.00", "Mo 1.75 1.06 -0.02", "S 3.34 0.02 1.49", "S 3.35 0.00 -1.50", "Mo 5.06 0.97 0.00", "Mo -1.75 1.01 0.04", "Mo -3.36 3.89 0.01", "S -1.67 2.91 1.52", "S -1.68 2.88 -1.49", "Mo 0.00 3.87 0.00", "S 1.69 2.93 1.50", "S 1.69 2.93 -1.52", "Mo 3.37 3.91 -0.01", "Mo -1.70 -4.87 -0.01", "Mo -3.35 -1.94 0.00", "S -1.69 -2.93 1.50", "S -1.70 -2.93 -1.52", "Mo 1.69 -4.86 0.00", "Mo -0.04 -2.05 -0.02", "S 1.66 -2.90 1.49", "S 1.67 -2.91 -1.50", "Mo -5.05 0.97 0.01", "S -3.36 -0.01 1.52", "S -3.33 0.01 -1.49"], "top_of_the_path": ["Cu 0.03 -0.02 0.49", "Mo 3.38 -1.95 0.01", "Mo 2.00 1.20 -0.03", "S 3.46 0.02 1.50", "S 3.47 -0.02 -1.52", "Mo 5.13 0.96 -0.01", "Mo -2.02 1.17 0.05", "Mo -3.39 3.96 0.01", "S -1.72 3.03 1.54", "S -1.72 3.00 -1.50", "Mo 0.01 3.92 0.01", "S 1.75 3.02 1.51", "S 1.73 3.04 -1.54", "Mo 3.40 3.97 -0.01", "Mo -1.74 -4.93 -0.01", "Mo -3.39 -1.96 0.01", "S -1.74 -3.02 1.51", "S -1.76 -3.02 -1.54", "Mo 1.73 -4.92 -0.01", "Mo -0.04 -2.33 -0.03", "S 1.71 -3.00 1.50", "S 1.75 -3.00 -1.52", "Mo -5.13 0.95 0.01", "S -3.48 -0.02 1.54", "S -3.46 -0.01 -1.50"]}, "run_times": ["relaxation with r²SCAN+rVV10 in our DFT code (3 atoms): 6 s on 8 vCPUs (AMD EPYC).", "starting structures, relaxed by the learned potential PET-MAD-S 1.6 (79 atoms): 60 s on 4 vCPUs (AMD EPYC).", "r²SCAN+rVV10 relaxations in our DFT code, with searches for lower electronic states, 18 runs (79 to 80 atoms): 235 to 1,759 s each on 16 vCPUs (AMD EPYC).", "a search for resting places and paths, by the learned potential PET-MAD-S 1.6 (80 atoms): 977 s on 8 vCPUs (AMD EPYC).", "r²SCAN+rVV10 climbing elastic band in our DFT code, with a search for lower electronic states at its top (80 atoms): 2,649 s on 16 vCPUs (Intel Xeon).", "single points in our DFT code, with searches for lower electronic states, by r²SCAN+rVV10, rev-vdW-DF2, RPBE, 4 runs (1 to 80 atoms): 31 to 2,694 s each on 16 vCPUs (AMD EPYC, Intel Xeon).", "HSE06+rVV10 single point in our DFT code, started from r²SCAN+rVV10's, with searches for lower electronic states, 4 runs (1 to 80 atoms): 22 to 75 s each on one H200.", "single points in our DFT code, with searches for lower electronic states, by r²SCAN+rVV10 (79 atoms): 506 s on 16 vCPUs (Intel Xeon).", "r²SCAN+rVV10 relaxation of the solid metal in our DFT code (1 atoms): 8 s on 8 vCPUs (AMD EPYC)."]}